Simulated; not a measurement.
{"material": "amorphous SiO₂/largely crystalline HfO₂ with an oxide layer of 75% Nb and 25% Sc", "family": "dipole layers between amorphous silica and largely crystalline hafnia", "design": {"dopant": "Sc", "codopant": "Nb", "share": 75}, "added_cations_1e14_per_cm2": {"Nb": 5.44, "Sc": 1.81}, "method": "Learned potentials made this structure. NEP89 quenched the two films, and PET-MAD relaxed them, and then, with every mass set to 25 u, melted the middle of the stack at 5000 K, held it at 3200 K for 4.5 ps, cooled it to 1400 K in 9 ps and then to 100 K, and relaxed it. r²SCAN at 500 eV (PAW, Γ point, dipole correction) then relaxed it for up to 12 steps, towards 0.12 eV/Å. Atoms tagged 0 stayed where the potentials put them, and those tagged 2 moved as one body. The undoped stacks' and crystalline oxides' values were calculated beforehand in the DFT code, with the same PAW files. A threshold shift is the vacuum step of a blank, which is the same stack with a layer of HfO₂, less this stack's.", "check_against_measurements": "This method missed its check: for six elements, differences between mean shifts were 0.32 V off, where 0.25 was allowed and predicting no change gives 0.44. That supports a large change's direction, and not its size. The other quantities are unchecked. No measured shift was compared for Nb. Measured with Sc alone, in other stacks: −0.05 V for a whole film of its oxide, with fixed charge taken out (Adachi et al., ECS Transactions 11(4), 157, 2007).", "limits": "There is no silicon channel, gate metal or fixed charge, and the layer was put at the interface by hand. The potentials have no explicit long-range electrostatics. PET-MAD's energies favour large dipoles more than r²SCAN's do, so it probably exaggerates differences between layers. The slab's free faces can set its gap. The melt's height is fixed by an assumed volume for each oxide, which the added thickness mostly repeats.", "note": "This is one small glass. Its step scatters from glass to glass by 0.6 to 1.2 V, depending on the layer, so only the mean of many is a prediction. A state's shares are as the DFT code divides it among the atoms, and another division would give other shares.", "zero_of_the_shifts": "The blank only adds HfO₂ to HfO₂, which should shift nothing, yet its vacuum step lies 0.26 ± 0.05 V from that of the stack with no layer, for an unknown cause. So the zero of these shifts is unsure by about that much, and those from the blank were mostly more negative than the measured ones. This layer's mean shift is negative from the blank and positive from the stack with no layer, so the calculation doesn't show which way it moves a threshold.", "threshold_shift_of_all_cells_V": {"mean": -0.205, "standard_error": 0.066, "cells": 126, "mean_from_the_stack_with_no_layer": 0.056}, "r2SCAN": {"vacuum_step_hafnia_less_silica_eV": -0.961, "slab_gap_eV": 2.951, "highest_filled_state_shares": {"Si": 0.0, "O": 0.95, "Hf": 0.05, "Nb": 0.0, "Sc": 0.0}, "lowest_empty_state_shares": {"Si": 0.02, "O": 0.32, "Hf": 0.0, "Nb": 0.65, "Sc": 0.0}, "threshold_shift_V": -0.582, "largest_force_left_eV_per_angstrom": 0.095, "dopants": {"Nb": {"effective_coordination_number": 4.33, "oxygen_bond_angstrom": 1.899, "share_of_its_oxygens_on_Si": 0.28, "share_of_its_oxygens_on_Hf": 0.64}, "Sc": {"effective_coordination_number": 4.91, "oxygen_bond_angstrom": 2.05, "share_of_its_oxygens_on_Si": 0.09, "share_of_its_oxygens_on_Hf": 0.82}}, "Si_O_Si_bridges": 42, "oxygens_on_one_Si": 12, "O_O_bonds": 0}, "structure_from_the_learned_potentials": {"cell_angstrom": [10.5, 10.5, 29.0], "elements": "Si O Si Si Si O O O O Si O O Si O O O O O Si O O Si O O Si Si O Si O Si O O O O Si O O Si O Si O O O Si Si O Si Si Si O Si O O O Si O O O O O O O O Si O O O O O Si O O Hf O Hf O O O O O O Hf O O O Hf Hf O Hf O O Hf Hf Hf O O Hf O Hf O O Hf Hf Hf O Hf O O O Hf O O Hf Hf Hf O O O O O O Hf O O Hf O O O O O O O O O O Hf O O Hf Hf O O O O O O O O O Nb Nb O O O O O O O O O Nb Sc O O O Nb Sc Nb O Nb", "tags": "00001001110001000001110011011001110110111000011011000011100110111100100022121212221221212222211121112112212222112212212112211122222111111211111111111111111111111111111111", "positions_angstrom": [[8.664, 9.329, 6.019], [10.185, 8.838, 5.958], [7.684, 6.596, 5.872], [7.259, 2.282, 8.298], [7.635, 10.035, 12.682], [2.057, 10.131, 5.94], [5.978, 1.662, 7.504], [3.301, 6.098, 11.839], [5.603, 6.8, 12.765], [2.794, 2.39, 8.873], [9.453, 3.037, 5.025], [3.985, 9.291, 7.415], [4.941, 5.082, 6.045], [10.046, 10.293, 9.33], [10.035, 4.465, 7.274], [1.264, 8.725, 8.004], [8.048, 9.364, 7.539], [1.68, 3.224, 8.071], [7.469, 8.053, 8.338], [3.868, 0.799, 11.43], [3.41, 7.682, 9.553], [2.266, 0.792, 11.238], [6.226, 5.941, 5.529], [8.746, 0.332, 5.408], [5.261, 4.42, 9.018], [4.925, 5.655, 11.856], [8.416, 2.32, 7.182], [8.998, 0.596, 10.331], [4.104, 3.277, 9.197], [5.539, 1.998, 5.958], [4.389, 0.881, 5.688], [9.328, 6.161, 11.612], [0.506, 7.822, 10.305], [7.812, 1.316, 9.476], [3.386, 0.126, 6.729], [2.0, 1.997, 10.216], [0.139, 5.407, 9.477], [2.026, 5.938, 5.892], [8.382, 9.894, 11.25], [4.862, 10.044, 11.353], [6.725, 3.697, 8.9], [6.88, 1.986, 5.035], [7.811, 8.13, 5.27], [4.512, 8.522, 8.716], [0.859, 4.606, 8.188], [8.419, 0.687, 13.532], [6.419, 4.238, 13.776], [1.22, 8.806, 6.382], [9.26, 5.323, 13.024], [5.282, 5.458, 10.267], [9.922, 4.499, 5.645], [8.8, 5.603, 5.25], [1.813, 5.718, 7.493], [5.887, 7.891, 8.198], [9.764, 6.653, 10.16], [9.719, 3.814, 12.802], [6.107, 10.391, 12.27], [4.932, 5.23, 7.648], [3.539, 5.602, 5.427], [1.917, 9.837, 10.423], [6.957, 2.78, 14.02], [0.9, 5.006, 5.129], [5.125, 9.618, 9.818], [0.736, 9.234, 9.432], [8.497, 7.598, 9.612], [6.234, 0.239, 15.163], [4.967, 3.49, 5.734], [1.839, 7.519, 5.639], [1.475, 0.866, 12.592], [8.409, 1.913, 5.611], [7.998, 6.759, 7.486], [3.024, 1.074, 7.973], [6.167, 5.173, 22.449], [7.279, 3.423, 22.159], [10.266, 1.92, 13.199], [10.0, 10.421, 21.961], [2.892, 10.171, 17.921], [7.609, 1.674, 23.973], [1.329, 3.09, 14.295], [4.8, 1.671, 23.925], [9.999, 3.416, 21.957], [3.503, 10.42, 23.548], [8.522, 8.835, 19.758], [2.031, 10.42, 22.156], [7.28, 10.425, 22.159], [4.469, 6.776, 19.85], [0.915, 1.67, 22.438], [0.363, 6.891, 18.158], [0.917, 8.67, 22.441], [2.358, 8.671, 23.97], [2.358, 1.673, 23.964], [8.755, 3.42, 23.546], [0.917, 5.169, 22.439], [7.171, 1.795, 18.394], [8.262, 6.86, 18.301], [5.872, 5.195, 20.363], [6.168, 8.675, 22.447], [0.206, 0.183, 14.59], [1.764, 5.259, 18.381], [2.895, 7.272, 18.667], [4.751, 10.423, 21.965], [9.697, 6.963, 19.852], [4.717, 3.6, 16.41], [8.754, 10.423, 23.548], [7.611, 5.172, 23.975], [6.858, 8.517, 18.649], [10.052, 1.671, 23.917], [4.801, 5.172, 23.924], [2.029, 6.92, 22.157], [6.164, 1.674, 22.448], [6.042, 1.964, 20.151], [3.075, 9.854, 15.042], [3.503, 6.92, 23.549], [3.501, 3.42, 23.548], [4.629, 10.328, 16.326], [9.998, 6.919, 21.957], [4.801, 8.67, 23.92], [0.388, 10.386, 18.314], [2.358, 5.17, 23.97], [5.739, 6.785, 18.289], [0.764, 3.331, 18.395], [8.757, 6.921, 23.549], [7.611, 8.677, 23.974], [0.725, 1.625, 20.254], [9.777, 3.402, 19.82], [3.267, 2.084, 19.224], [4.75, 6.921, 21.964], [10.053, 5.169, 23.914], [4.75, 3.421, 21.965], [2.03, 3.422, 22.152], [10.053, 8.666, 23.917], [1.531, 1.716, 16.665], [8.292, 3.587, 18.317], [7.884, 6.959, 15.698], [6.628, 2.565, 16.526], [4.566, 3.358, 19.934], [5.774, 8.416, 20.271], [7.279, 6.924, 22.164], [1.498, 8.668, 18.196], [7.179, 5.226, 18.778], [7.6, 8.648, 13.52], [0.622, 5.232, 20.204], [8.696, 1.6, 19.75], [5.394, 8.274, 15.481], [5.321, 4.248, 12.552], [8.612, 5.191, 20.211], [3.977, 8.792, 11.984], [0.87, 8.327, 16.089], [0.676, 8.571, 20.183], [7.631, 1.429, 15.356], [6.565, 7.353, 14.466], [1.535, 8.276, 12.901], [5.57, 3.861, 18.234], [10.031, 6.177, 14.149], [9.495, 2.519, 15.255], [5.618, 4.87, 15.074], [3.01, 4.429, 17.005], [8.297, 0.777, 17.014], [6.021, 10.2, 17.919], [3.328, 5.015, 19.763], [0.603, 3.214, 15.916], [9.767, 10.425, 19.972], [0.396, 5.024, 16.515], [7.641, 5.314, 13.477], [9.764, 1.616, 11.267], [2.58, 7.758, 11.388], [9.897, 6.7, 16.013], [1.738, 1.339, 18.471], [4.196, 1.73, 16.247], [1.398, 9.37, 14.538]]}, "structure_after_r2SCAN": {"cell_angstrom": [10.5, 10.5, 29.0], "elements": "Si O Si Si Si O O O O Si O O Si O O O O O Si O O Si O O Si Si O Si O Si O O O O Si O O Si O Si O O O Si Si O Si Si Si O Si O O O Si O O O O O O O O Si O O O O O Si O O Hf O Hf O O O O O O Hf O O O Hf Hf O Hf O O Hf Hf Hf O O Hf O Hf O O Hf Hf Hf O Hf O O O Hf O O Hf Hf Hf O O O O O O Hf O O Hf O O O O O O O O O O Hf O O Hf Hf O O O O O O O O O Nb Nb O O O O O O O O O Nb Sc O O O Nb Sc Nb O Nb", "tags": "00001001110001000001110011011001110110111000011011000011100110111100100022121212221221212222211121112112212222112212212112211122222111111211111111111111111111111111111111", "positions_angstrom": [[8.664, 9.329, 6.019], [10.185, 8.838, 5.958], [7.684, 6.596, 5.872], [7.259, 2.282, 8.298], [7.608, 9.908, 12.592], [2.057, 10.131, 5.94], [5.978, 1.662, 7.504], [3.261, 5.98, 11.775], [5.558, 6.692, 12.73], [2.791, 2.385, 8.875], [9.453, 3.037, 5.025], [3.985, 9.291, 7.415], [4.941, 5.082, 6.045], [10.025, 10.257, 9.274], [10.035, 4.465, 7.274], [1.264, 8.725, 8.004], [8.048, 9.364, 7.539], [1.68, 3.224, 8.071], [7.469, 8.053, 8.338], [3.838, 0.745, 11.461], [3.41, 7.65, 9.517], [2.244, 0.75, 11.222], [6.226, 5.941, 5.529], [8.746, 0.332, 5.408], [5.263, 4.404, 9.001], [4.884, 5.556, 11.816], [8.416, 2.32, 7.182], [8.968, 0.535, 10.278], [4.107, 3.265, 9.193], [5.539, 1.998, 5.958], [4.389, 0.881, 5.688], [9.278, 6.07, 11.576], [0.474, 7.791, 10.277], [7.784, 1.29, 9.458], [3.386, 0.126, 6.729], [2.01, 1.979, 10.218], [0.141, 5.39, 9.477], [2.026, 5.938, 5.892], [8.338, 9.81, 11.151], [4.813, 9.985, 11.354], [6.734, 3.698, 8.887], [6.88, 1.986, 5.035], [7.811, 8.13, 5.27], [4.512, 8.522, 8.716], [0.859, 4.606, 8.188], [8.393, 0.545, 13.444], [6.375, 4.08, 13.706], [1.22, 8.806, 6.382], [9.211, 5.196, 12.97], [5.295, 5.444, 10.241], [9.922, 4.499, 5.645], [8.8, 5.603, 5.25], [1.813, 5.718, 7.493], [5.887, 7.891, 8.198], [9.735, 6.62, 10.154], [9.663, 3.688, 12.756], [6.083, 10.297, 12.237], [4.932, 5.23, 7.648], [3.539, 5.602, 5.427], [1.904, 9.804, 10.397], [6.938, 2.622, 13.889], [0.9, 5.006, 5.129], [5.097, 9.614, 9.811], [0.715, 9.21, 9.425], [8.473, 7.57, 9.613], [6.137, 0.058, 15.036], [4.967, 3.49, 5.734], [1.839, 7.519, 5.639], [1.428, 0.786, 12.555], [8.409, 1.913, 5.611], [7.998, 6.759, 7.486], [3.024, 1.074, 7.973], [5.968, 4.817, 22.314], [7.08, 3.067, 22.023], [10.222, 1.793, 13.156], [9.801, 10.065, 21.826], [2.772, 9.827, 17.793], [7.41, 1.318, 23.837], [1.31, 2.91, 14.22], [4.601, 1.314, 23.789], [9.8, 3.06, 21.822], [3.304, 10.064, 23.412], [8.348, 8.49, 19.601], [1.832, 10.064, 22.02], [7.081, 10.069, 22.024], [4.318, 6.403, 19.719], [0.716, 1.314, 22.303], [0.193, 6.618, 18.046], [0.718, 8.314, 22.305], [2.16, 8.315, 23.835], [2.159, 1.317, 23.829], [8.556, 3.064, 23.41], [0.718, 4.813, 22.304], [6.988, 1.438, 18.262], [8.091, 6.494, 18.181], [5.694, 4.84, 20.238], [5.969, 8.318, 22.312], [0.137, -0.051, 14.488], [1.608, 4.969, 18.277], [2.73, 6.899, 18.55], [4.552, 10.067, 21.83], [9.514, 6.63, 19.722], [4.587, 3.335, 16.284], [8.555, 10.067, 23.412], [7.412, 4.816, 23.84], [6.69, 8.155, 18.498], [9.854, 1.315, 23.782], [4.602, 4.816, 23.788], [1.83, 6.564, 22.022], [5.966, 1.318, 22.313], [5.862, 1.616, 20.016], [3.004, 9.648, 14.903], [3.304, 6.564, 23.414], [3.302, 3.064, 23.413], [4.553, 10.051, 16.204], [9.799, 6.563, 21.822], [4.602, 8.314, 23.785], [0.249, 10.057, 18.19], [2.159, 4.814, 23.834], [5.566, 6.42, 18.147], [0.602, 2.975, 18.248], [8.558, 6.565, 23.413], [7.412, 8.321, 23.839], [0.515, 1.293, 20.12], [9.604, 3.039, 19.681], [3.078, 1.678, 19.206], [4.551, 6.565, 21.829], [9.854, 4.813, 23.779], [4.551, 3.065, 21.83], [1.831, 3.066, 22.017], [9.854, 8.31, 23.781], [1.468, 1.397, 16.539], [8.136, 3.239, 18.212], [7.856, 6.844, 15.621], [6.547, 2.355, 16.4], [4.381, 2.989, 19.808], [5.608, 8.056, 20.115], [7.08, 6.568, 22.029], [1.382, 8.357, 18.102], [7.024, 4.862, 18.668], [7.581, 8.511, 13.415], [0.445, 4.889, 20.047], [8.498, 1.24, 19.611], [5.359, 8.078, 15.439], [5.277, 4.134, 12.475], [8.438, 4.846, 20.1], [3.943, 8.708, 11.947], [0.824, 8.065, 16.013], [0.503, 8.242, 20.075], [7.55, 1.231, 15.249], [6.56, 7.227, 14.38], [1.474, 8.119, 12.81], [5.383, 3.525, 18.118], [10.005, 6.031, 14.088], [9.482, 2.301, 15.214], [5.555, 4.648, 15.013], [2.808, 4.035, 16.865], [8.18, 0.498, 16.875], [5.925, 9.912, 17.814], [3.162, 4.648, 19.62], [0.61, 2.981, 15.858], [9.592, 10.083, 19.839], [0.311, 4.78, 16.448], [7.586, 5.192, 13.436], [9.752, 1.528, 11.214], [2.565, 7.657, 11.329], [9.836, 6.482, 15.967], [1.583, 1.005, 18.343], [4.142, 1.452, 16.217], [1.319, 9.137, 14.475]]}, "run_times": ["melt and quench of 2 cells with the learned potential PET-MAD, 64 runs (170 atoms): 2,147 to 6,907 s each on 4 vCPUs (AMD EPYC, Intel Xeon).", "r²SCAN relaxation, 126 runs (170 atoms): 148 to 974 s each on 16 vCPUs (AMD EPYC, Intel Xeon).", "HSE06 single point, 4 runs (170 atoms): 543 to 800 s each on 16 vCPUs (AMD EPYC, Intel Xeon)."]}